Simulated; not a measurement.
{"formula": "KAgSn2Cl6", "space_group": "P1", "property": "electric field gradients and quadrupole couplings", "method": {"name": "r²SCAN+rVV10", "program": "dft", "known_error": "In our tests on 74 crystals, 83 quadrupole couplings of various elements lay typically 10% from the measured ones, and within 25% four times in five, though small ones can be far off."}, "notes": ["The gradients are for atoms at rest. Vzz is the tensor's principal value of largest size. A coupling is the size of eQVzz/h, for the isotope's tabulated quadrupole moment Q (Stone, IAEA, INDC(NDS)-0833, 2021). A site's number counts its element's sites in the structure's order.", "Spin–orbit coupling is left out, which can move the gradients at and beside Sn. In our tests it moved some heavy elements' by next to nothing, and Bi's in Bi₂Se₃ by over half.", "The remaining notes are on the crystal's structure and ground state.", "r²SCAN+rVV10 puts Cu's and Ag's filled d levels too high, so such a compound's gap is typically 1 to 2 eV too narrow, and can close."], "caution": "Some of these results are doubtful; see the notes after them.", "values": {"sites": {"K": {"Vzz_1e21_V_per_m2": 1.28, "asymmetry": 0.67, "isotope": "39K", "quadrupole_coupling_size_MHz": 1.87, "highest_NQR_line_MHz": 1.0}, "Ag": {"Vzz_1e21_V_per_m2": 6.52, "asymmetry": 0.23}, "Sn1": {"Vzz_1e21_V_per_m2": -11.9, "asymmetry": 0.32}, "Sn2": {"Vzz_1e21_V_per_m2": -15.3, "asymmetry": 0.18}, "Cl1": {"Vzz_1e21_V_per_m2": -8.4, "asymmetry": 0.93, "Vzz_axis": "at 87° to its shortest bond (to Sn)", "isotope": "35Cl", "quadrupole_coupling_size_MHz": 16.6, "highest_NQR_line_MHz": 9.41}, "Cl2": {"Vzz_1e21_V_per_m2": 10.6, "asymmetry": 0.17, "Vzz_axis": "towards a neighbouring Sn", "isotope": "35Cl", "quadrupole_coupling_size_MHz": 21.0, "highest_NQR_line_MHz": 10.5}, "Cl3": {"Vzz_1e21_V_per_m2": 8.14, "asymmetry": 0.42, "Vzz_axis": "towards a neighbouring Sn", "isotope": "35Cl", "quadrupole_coupling_size_MHz": 16.1, "highest_NQR_line_MHz": 8.28}, "Cl4": {"Vzz_1e21_V_per_m2": -9.15, "asymmetry": 0.92, "Vzz_axis": "at 88° to its shortest bond (to Sn)", "isotope": "35Cl", "quadrupole_coupling_size_MHz": 18.1, "highest_NQR_line_MHz": 10.2}, "Cl5": {"Vzz_1e21_V_per_m2": 10.1, "asymmetry": 0.63, "Vzz_axis": "towards a neighbouring Sn", "isotope": "35Cl", "quadrupole_coupling_size_MHz": 20.0, "highest_NQR_line_MHz": 10.6}, "Cl6": {"Vzz_1e21_V_per_m2": 7.81, "asymmetry": 0.23, "Vzz_axis": "towards a neighbouring Sn", "isotope": "35Cl", "quadrupole_coupling_size_MHz": 15.4, "highest_NQR_line_MHz": 7.78}}}, "structure": {"cell": {"a": 6.336, "b": 8.142, "c": 6.573, "alpha": 91.6, "beta": 109.6, "gamma": 117.46}, "sites": [["K", "1a", 0, 0, 0], ["Ag", "1a", 0.0768, 0.5093, 0.5968], ["Sn", "1a", 0.4852, 0.2328, 0.6686], ["Sn", "1a", 0.4738, 0.702, 0.2488], ["Cl", "1a", 0.1861, 0.786, 0.3762], ["Cl", "1a", 0.4057, 0.8831, 0.9488], ["Cl", "1a", 0.5785, 0.575, 0.7708], ["Cl", "1a", 0.5709, 0.3189, 0.3217], ["Cl", "1a", 1.0578, 0.4049, 0.9869], ["Cl", "1a", 0.9989, 0.1332, 0.4912]], "relaxed_in": "r²SCAN+rVV10", "starting_structure": "a calculated one from the Alexandria database"}, "ground_state": {"method": "r²SCAN+rVV10", "program": "dft", "energy_above_hull_meV_per_atom": 55, "magnetic_order": "none"}, "notes_on_the_results": {"notes": ["By Löwdin's projections, Cl2's p orbital along the axis of Vzz holds 1.68 electrons, and the two across it 1.92 each on average; Cl4's p orbital along the axis of Vzz holds 1.92 electrons, and the two across it 1.78 each on average; Cl5's p orbital along the axis of Vzz holds 1.68 electrons, and the two across it 1.91 each on average. These counts move charge from anions to cations, so they compare only between sites with like neighbours, and to about 0.03 electron. In our tests such counts followed large changes of a gradient, but not always those of about 10%.", "Where the asymmetry is near 1, Vzz's sign and axis say little.", "The remaining notes are on the crystal's structure and ground state.", "The crystal's relaxation moved far from the starting structure."]}, "run_times": {"this_property": ["r²SCAN+rVV10 single point with electric field gradients (10 atoms, 144 k-points): 13 s on 16 vCPUs (Intel Xeon).", "r²SCAN+rVV10 single point (10 atoms, 144 k-points): 22 s on 16 vCPUs (Intel Xeon).", "Together these used 9.3 vCPU-minutes."]}}